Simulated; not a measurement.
{"formula": "V2Mn3Ge2", "space_group": "R3m", "property": "magnetic ground state among collinear orders", "method": {"name": "r²SCAN", "program": "dft", "known_error": "On metals of V to Ni other than oxides and halides in our tests, it told rightly whether a magnet has a net moment or is an antiferromagnet in 82 of 96, made strong magnets' net moments 14% too large on average, and gave moments to 13 of 22 that have no magnetic order. Its competing phases and elements may have used any of our builds. Put on one zero, their energies agreed within 0.13 meV per atom in nine of ten, but about one magnetic run in fifty ended in another state."}, "notes": ["The moments are spins alone, and a site's is that within a sphere whose radius is about 0.4 of its atom's shortest bond.", "A label such as V1 counts that element's sites, in the structure's order.", "Moments that are too large can reverse the polarisation's sign, as they do in iron.", "In our tests r²SCAN made most magnetic metals' net moments too large, a few by over half. A weak moment can be several times too large, and even a large one may not be real.", "r²SCAN's large moments on Mn made several metals' volumes over 5% too large in our tests."], "caution": "Some of these results are doubtful; see the notes after them.", "structure": {"cell": {"a": 4.209, "c": 20.277}, "sites": [["V", "3a", 0, 0, 0], ["V", "3a", 0, 0, 0.4914], ["Mn", "3a", 0, 0, 0.1238], ["Mn", "3a", 0, 0, 0.6199], ["Mn", "3a", 0, 0, 0.8729], ["Ge", "3a", 0, 0, 0.2547], ["Ge", "3a", 0, 0, 0.7441]], "relaxed_in": "r²SCAN", "starting_structure": "a calculated one from the Open Quantum Materials Database"}, "values": {"magnetic_order": "ferrimagnetic", "kind_of_order_is_decided_in_this_method": true, "net_moment_μB_per_formula_unit": 5.86, "magnetisation_T": 0.66, "site_moments_μB": {"V1": -1.92, "V2": -1.76, "Mn1": 3.13, "Mn2": 3.22, "Mn3": 3.44}, "spin_polarisation_at_fermi_level_percent": -19, "list_of_orders": [{"order": "the ground state's order (spins opposed in all of the Mn1–V1 pairs at 2.51 Å, all of the Mn1–V2 pairs at 2.53 Å and all of the Mn3–V1 pairs at 2.58 Å)", "energy_meV_per_magnetic_atom": 0}, {"order": "spins opposed in none of the Mn1–V1 pairs at 2.51 Å, all of the Mn1–V2 pairs at 2.53 Å and none of the Mn3–V1 pairs at 2.58 Å (1.1 to 1.6 μB on V)", "energy_meV_per_magnetic_atom": 149}, {"order": "spins opposed in all of the Mn1–V1 pairs at 2.51 Å, all of the Mn1–V2 pairs at 2.53 Å and none of the Mn3–V1 pairs at 2.58 Å", "energy_meV_per_magnetic_atom": 186}]}, "ground_state": {"method": "r²SCAN", "program": "dft", "energy_above_hull_meV_per_atom": 84}, "notes_on_the_results": {"notes": ["By their coarse meshes of k-points, the list's energies can be several meV off.", "The polarisation is averaged over about 0.1 eV, and is negative since it favours the minority spin.", "Spins are opposed in all of the Mn1–V1 pairs at 2.51 Å and in all of the Mn1–V2 pairs at 2.53 Å.", "This is the lowest state found from 55 collinear starts. The list's distances and energies, per V or Mn atom, are from rougher runs with fewer k-points, on one structure close to the final one. With the two compared states relaxed and with the full k-points, this state lies 18.3 meV per V or Mn atom below the state that parallel spins led to. Some spins of a parallel start turned over by themselves, so there is no relaxed parallel state to compare with. The list leaves out further states, from +209 up."]}}